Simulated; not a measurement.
{"formula": "Y3O4Cl", "space_group": "Cmcm", "property": "electric field gradients and quadrupole couplings", "method": {"name": "r²SCAN", "program": "dft", "known_error": "In our tests on 74 crystals, 83 quadrupole couplings of various elements lay typically 10% from the measured ones, and within 25% four times in five, though small ones can be far off."}, "notes": ["The gradients are for atoms at rest. Vzz is the tensor's principal value of largest size. A coupling is the size of eQVzz/h, for the isotope's tabulated quadrupole moment Q (Stone, IAEA, INDC(NDS)-0833, 2021). A site's number counts its element's sites in the structure's order.", "The remaining notes are on the crystal's structure and ground state.", "The gap in r²SCAN is typically 20 to 30% too narrow, by our tests."], "structure": {"cell": {"a": 4.025, "b": 11.62, "c": 11.602}, "sites": [["Y", "4c", 0, 0.3763, 0.25], ["Y", "8f", 0, 0.3204, 0.6013], ["O", "4c", 0, 0.5611, 0.25], ["O", "4c", 0, 0.8022, 0.25], ["O", "8f", 0, 0.267, 0.0886], ["Cl", "4a", 0, 0, 0]], "relaxed_in": "r²SCAN", "starting_structure": "a calculated one from the Materials Cloud three-dimensional crystals database, as copied in the data set Massive Atomic Diversity"}, "values": {"sites": {"Y1": {"Vzz_1e21_V_per_m2": 10.9, "asymmetry": 0.48}, "Y2": {"Vzz_1e21_V_per_m2": -13.1, "asymmetry": 0.71}, "O1": {"Vzz_1e21_V_per_m2": -1.95, "asymmetry": 0.24, "isotope": "17O", "quadrupole_coupling_size_MHz": 1.21, "highest_NQR_line_MHz": 0.358}, "O2": {"Vzz_1e21_V_per_m2": -0.87, "asymmetry": 0.24, "isotope": "17O", "quadrupole_coupling_size_MHz": 0.54, "highest_NQR_line_MHz": 0.16}, "O3": {"Vzz_1e21_V_per_m2": 1.04, "asymmetry": 0.57, "isotope": "17O", "quadrupole_coupling_size_MHz": 0.645, "highest_NQR_line_MHz": 0.183}, "Cl": {"Vzz_1e21_V_per_m2": -4.38, "asymmetry": 0.68, "Vzz_axis": "at 85° to its shortest bond (to Y)", "isotope": "35Cl", "quadrupole_coupling_size_MHz": 8.65, "highest_NQR_line_MHz": 4.64}}}, "ground_state": {"method": "r²SCAN", "program": "dft", "energy_above_hull_meV_per_atom": 13, "magnetic_order": "none"}, "notes_on_the_results": {"notes": ["By Löwdin's projections, Cl's p orbital along the axis of Vzz holds 1.89 electrons, and the two across it 1.83 each on average. These counts move charge from anions to cations, so they compare only between sites with like neighbours, and to about 0.03 electron. In our tests an imbalance of under 0.2 electron followed the gradient poorly."]}, "run_times": {"this_property": ["r²SCAN single point with electric field gradients (16 atoms, 180 k-points): 18 s on 4 vCPUs (AMD EPYC).", "r²SCAN single point (16 atoms, 180 k-points): 21 s on 4 vCPUs (AMD EPYC).", "Together these used 2.6 vCPU-minutes."]}}